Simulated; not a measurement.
{"material": "amorphous Al₃₉Zr₃₉Ga₁₇Ti₅ oxide", "nominal_atomic_percent": {"Al": 14.34, "Ga": 6.25, "O": 63.24, "Ti": 1.84, "Zr": 14.34}, "how_its_cells_were_made": "The learned potential PET-MAD-S 1.6 cooled 6 melts of about 99 atoms (starting temperature 3300 to 4300 K) at 72 to 96 K/ps, with its pressure corrected to DFT's, to 45% of their starting temperature, and then to 300 K in a few ps. VASP, in r²SCAN+rVV10 without spin, then relaxed each glass's atoms and volume at 0 K. Springs kept the hot anions from pairing. So fast a quench leaves more disorder than a real glass has, and the composition may really crystallise or unmix.", "cell": "Number 3 of 6. One cell's values scatter about the glass's.", "atoms_in_the_cell": {"Al": 14, "Ga": 6, "O": 62, "Ti": 2, "Zr": 14}, "structure": {"method": "A learned potential's quench, last relaxed in r²SCAN+rVV10 by our DFT code.", "cubic_cell_side_angstrom": 10.366, "positions_angstrom": {"Al": [[6.32, 9.16, 6.21], [1.36, 6.04, 3.24], [7.18, 8.34, 0.91], [5.32, 6.19, 0.37], [6.17, 3.69, 5.75], [6.51, 5.99, 3.23], [7.69, 0.3, 8.79], [5.14, 9.19, 9.17], [1.38, 9.37, 1.16], [0.07, 5.16, 8.33], [2.31, 7.92, 8.5], [2.37, 2.07, 8.23], [7.36, 4.97, 8.53], [9.29, 7.63, 8.99]], "Ga": [[5.03, 1.57, 8.2], [8.92, 0.12, 1.13], [3.28, 9.51, 6.49], [8.69, 2.78, 6.6], [10.19, 1.96, 9.03], [7.26, 2.59, 0.14]], "O": [[7.54, 2.63, 4.83], [0.63, 7.28, 4.32], [3.43, 0.94, 7.25], [3.91, 2.86, 8.97], [1.0, 4.8, 9.89], [0.66, 7.05, 8.87], [4.54, 0.35, 9.85], [7.39, 4.1, 6.98], [7.95, 9.26, 2.37], [2.67, 10.24, 2.07], [10.1, 10.31, 4.95], [5.61, 4.8, 4.41], [7.81, 4.66, 2.83], [5.76, 5.45, 9.11], [2.24, 4.91, 1.99], [6.8, 6.64, 1.54], [7.35, 9.92, 0.05], [2.84, 2.71, 4.73], [3.58, 6.01, 10.11], [3.31, 2.62, 1.72], [7.91, 6.96, 3.92], [6.27, 9.85, 7.89], [5.38, 2.19, 6.36], [2.82, 6.46, 7.41], [6.66, 1.88, 8.91], [4.92, 9.94, 5.44], [1.53, 8.9, 7.15], [2.7, 0.04, 4.76], [5.07, 1.92, 3.74], [2.75, 5.34, 4.44], [4.83, 4.7, 6.71], [3.86, 8.7, 8.11], [0.15, 6.43, 1.81], [2.19, 8.41, 10.26], [0.12, 10.15, 0.27], [2.48, 7.46, 2.38], [8.79, 6.02, 8.43], [8.61, 1.1, 7.38], [0.88, 1.12, 7.72], [9.73, 3.51, 8.11], [8.62, 1.34, 2.66], [0.33, 9.31, 2.67], [7.52, 9.71, 5.01], [5.57, 7.99, 0.01], [6.27, 1.9, 1.5], [0.47, 5.54, 6.59], [1.51, 2.14, 9.86], [5.92, 7.48, 6.38], [9.73, 3.77, 1.44], [5.08, 7.19, 3.7], [8.89, 9.22, 8.39], [0.75, 2.23, 2.78], [8.64, 7.49, 0.23], [5.27, 9.93, 2.62], [3.06, 7.95, 5.3], [8.79, 1.56, 10.13], [7.75, 4.32, 10.18], [9.7, 8.04, 6.22], [5.02, 5.06, 1.8], [0.29, 4.7, 3.89], [10.13, 2.73, 5.37], [2.14, 3.66, 7.41]], "Ti": [[4.11, 1.45, 5.22], [0.98, 7.24, 6.08]], "Zr": [[10.06, 10.03, 6.92], [1.77, 6.47, 0.52], [1.32, 3.29, 1.11], [1.1, 0.52, 3.65], [4.45, 0.99, 1.36], [3.75, 8.67, 3.43], [9.12, 8.41, 4.04], [3.95, 4.06, 3.06], [8.7, 5.57, 1.24], [9.21, 3.26, 3.45], [6.91, 0.71, 3.52], [4.48, 6.41, 5.62], [1.39, 3.96, 5.51], [3.77, 4.83, 8.38]]}}, "density": {"method": "The volume that VASP's r²SCAN+rVV10 gave after the learned potential's quench.", "known_error": "It was 4% from the measured density (root mean square) in 45 oxide glasses and dense films.", "g_per_cm3": 4.71}, "thermal_conductivity": {"method": "Calculated by the harmonic theory of Allen and Feldman, in r²SCAN+rVV10 without spin, by our plane-wave PAW DFT code. That relaxed the cell's atoms again at its volume, to 0.003 eV/Å, and found its force constants by perturbation theory, at 500 eV and Γ. They were interpolated to 4×4×4 wavevectors, with the long-ranged forces of the Born charges. A mode's diffusivity sums its couplings to the others by the heat flux, and we gave that sum's delta function a Gaussian's standard deviation of 1.3 meV, which is four spacings of the lower half of the modes. The modes have Bose–Einstein statistics, and the structure is frozen at every temperature. Anharmonicity, the long free paths of sound waves, any electrons' heat and a film's interfaces are left out.", "known_error": "It usually reads low, and it failed its check on films. For about 55 bulk oxide glasses at room temperature, it gave a median 0.8 of the measured value, and 0.65 to 1.1 for eight in ten. About a quarter of those were measured as diffusivities, which we multiplied by our own heat capacities. For 19 oxide and nitride films the median was 0.8 too, but that range was 0.5 to 1.6, and it predicted the changes between one laboratory's films no better than assuming none. In–Zn and In–Ga–Zn oxides read 0.45 to 0.75, and no oxide of Hf or Zr could be checked. Other temperatures are nearly unchecked, and the cold values can be much lower still, as Si₃N₄'s was at 100 K.", "at_300_k_w_per_m_k": 1.12, "along_x_y_and_z_at_300_k_w_per_m_k": [1.15, 1.12, 1.1], "by_temperature_w_per_m_k": {"100 K": 0.499, "150 K": 0.729, "200 K": 0.902, "250 K": 1.03, "300 K": 1.12, "400 K": 1.24, "500 K": 1.31, "600 K": 1.35}}, "dielectric_response": {"method": "Perturbation theory in r²SCAN+rVV10 by our DFT code, on a shifted 2×2×2 mesh, with the ions' part from the harmonic modes at Γ. One soft mode can dominate that part in a cell.", "known_error": "These weren't themselves checked against measurements. In 356 oxide cells both constants were a median 2% above those of a method in VASP, whose static constant erred by about 25% against measured oxides. That one was 1.6 to 1.8 times too high for five of nine films with much La or Zr, and only 0.4 to 0.6 of the four highest measured constants, those of Nb₂O₅, SrTa₂O₆, LaLuO₃ and a bismuth borate.", "electronic_dielectric_constant": 3.93, "static_dielectric_constant": 16.6, "mean_born_charges_e": {"Al": 3.08, "Ga": 3.13, "O": -2.23, "Ti": 4.32, "Zr": 4.82}}, "run_times": ["r²SCAN+rVV10 relaxation, perturbation theory with a field and Allen–Feldman sums in our DFT code (98 atoms): 464 s on 16 vCPUs (AMD EPYC)."]}